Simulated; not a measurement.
{"formula": "Mg3MoN4", "space_group": "Pmn2_1", "property": "band gap's change with temperature", "method": {"name": "the non-adiabatic theory of Allen, Heine and Cardona, with r²SCAN's electrons and harmonic phonons from displaced atoms in a supercell, and a learned potential's thermal expansion", "program": "VASP 6.6.1, with our DFT code for the Born charges, the electronic permittivity and the expansion's effect on the gap; UPET 0.3.1 for the learned potentials; phonopy 4.13.0 to test the phonons; and our own scripts for the force constants, the longest polar waves, Fröhlich's estimate and the expansion", "known_error": "In our tests on tetrahedral group IV, III–V and II–VI semiconductors, 12 slopes near 300 K were typically 12% off measurement, mostly too gentle, and 15 zero-point shifts 40% off (most against the values in Miglio et al., arXiv:2011.12765), mostly too large in size, but other crystals may err far more: in LiH the method missed nearly all of the gap's measured fall from 0 to 300 K."}, "notes": ["Each shift, and each change of the cell, is from the static crystal, whose atoms are at rest. A band edge's shift is positive upward in energy. The edges' wave vectors are the ground state's, and a real or warm crystal may order its valleys otherwise. Excitons, spin–orbit coupling and the phonons' anharmonicity are left out.", "The thermal expansion is by the quasi-harmonic approximation to first order, in the learned potential PET-OMAD, on a structure that the potential relaxed and DFT didn't. Its strains are put on the cell that is given, and DFT gives their effect on the gap.", "Such potentials' expansions are typically 10 to 20% off measurement, and sometimes far more, and they often err on which axis expands more.", "The phonons were calculated in one supercell, of 64 atoms and with one wave vector for its electrons, and interpolated to a mesh of 12×14×16, with a correction for longer polar waves.", "A broadening of the levels by 20 meV leaves the polar phonons' part of the slope unsure by about 20%, and usually too steep.", "The interpolation has the atoms' dipoles but not their quadrupoles, which overstates the piezoelectric coupling to sound, and can steepen the gap's fall by a few hundredths of a meV/K.", "Fröhlich's binding, αħω, is what the field of the polar phonons alone would give a carrier at its band edge, and is only for comparison. Its mass is the square of the mean of √m over directions and over the edge's bands, a polar phonon's energy from the edge.", "A band edge's k is in the reciprocal vectors of the cell that is given.", "The gap at 300 K is the ground state's gap plus the shift, so it has that gap's error.", "The remaining notes are on the crystal's structure and ground state.", "The gap in r²SCAN is typically 20 to 30% too narrow, by our tests."], "caution": "Some of these results are doubtful; see the notes after them.", "structure": {"cell": {"a": 6.726, "b": 5.816, "c": 5.229}, "sites": [["Mg", "2a", 0, 0.1612, 0], ["Mg", "4b", 0.2476, 0.3309, 0.4993], ["Mo", "2a", 0, 0.8293, 0.4906], ["N", "2a", 0, 0.1351, 0.5969], ["N", "2a", 0, 0.8266, 0.1381], ["N", "4b", 0.2305, 0.6774, 0.5976]], "relaxed_in": "r²SCAN", "starting_structure": "a calculated one from the Materials Project"}, "values": {"slope_at_300_K_meV_per_K": -0.59, "zero_point_shift_meV": -437, "shift_at_300_K_meV": -534, "change_from_0_to_300_K_meV": -97, "band_gap_at_300_K_in_r²SCAN_eV": 2.92, "by_vibrations_at_a_fixed_lattice": {"slope_at_300_K_meV_per_K": -0.55, "zero_point_shift_meV": -416, "shift_at_300_K_meV": -507}, "by_thermal_expansion": {"slope_at_300_K_meV_per_K": -0.04, "zero_point_shift_meV": -21, "shift_at_300_K_meV": -26}, "valence_edge_at_a_fixed_lattice": {"at": "a point near k = (0, 0, 0.38)", "slope_at_300_K_meV_per_K": 0.31, "zero_point_shift_meV": 186, "shift_at_300_K_meV": 238}, "conduction_edge_at_a_fixed_lattice": {"at": "the zone-boundary point k = (0.5, 0, 0.5)", "slope_at_300_K_meV_per_K": -0.24, "zero_point_shift_meV": -230, "shift_at_300_K_meV": -269}, "frohlich_coupling": {"hole": 1.9, "electron": 2.4}, "frohlich_binding_meV": {"hole": 165, "electron": 201}, "frohlich_mass_m_e": {"hole": 2.3, "electron": 3.4}, "mean_electronic_permittivity": 4.9, "mean_static_permittivity": 9.5, "mean_polar_phonon_meV": 85, "mean_phonon_meV": 53, "rms_displacement_along_one_axis_pm": {"N": {"0 K": 5.3, "300 K": 7.3}, "Mg": {"0 K": 5.1, "300 K": 7.6}, "Mo": {"0 K": 3.0, "300 K": 5.5}}, "volume_change_in_a_learned_potential_percent": {"0 K": 0.84, "300 K": 0.99}, "axes_change_at_300_K_in_a_learned_potential_percent": {"a": 0.37, "b": 0.4, "c": 0.22}}, "ground_state": {"method": "r²SCAN", "program": "our DFT code", "energy_above_hull_meV_per_atom": 0, "band_gap_eV": 3.45, "magnetic_order": "none"}, "notes_on_the_results": {"notes": ["A second learned potential, PET-MAD, gives its own expansion, likewise of a structure that it relaxed, which moves the gap by −21 meV at 0 K and −26 meV at 300 K, with a slope of −0.039 meV/K.", "Halving that mesh moves the shifts at 0 and 300 K by 1 and 8 meV, and the slope by 0.01 meV/K.", "Another valley lies close to the valence edge, and may shift differently.", "Another valley lies close to the conduction edge, and may shift differently.", "In VASP's runs for the vibrations, the gap between the wave vectors of the ground state's edges is 3.45 eV before any shift.", "The remaining notes are on the crystal's structure and ground state.", "Learned potentials relaxed some other structures of this formula and put them higher, and DFT didn't calculate them, so one may still be lower."]}, "run_times": {"this_property": ["Our DFT code, r²SCAN single point (16 atoms, 48 k-points): 7 s on 4 vCPUs (AMD EPYC 9R45).", "Our DFT code, r²SCAN DFPT permittivity and Born charges with their ground state (16 atoms, 48 k-points, further k-points of its own for the field's response): 12 s on 16 vCPUs (AMD EPYC).", "The learned potential PET-OMAD, relaxation, and quasi-harmonic phonons in supercells (16-atom unit cell): 3.2 min on 4 vCPUs (AMD EPYC).", "Our DFT code, r²SCAN single point, 7 runs (16 atoms, 200 k-points): 15 to 23 s each on 4 vCPUs (AMD EPYC), summing to 2.3 min.", "Our DFT code, r²SCAN single point with band energies, 14 runs (16 atoms, 48 k-points): from 8 s (bands at 1 k-point) to 20 s (bands at 45 k-points) on 4 vCPUs (AMD EPYC), summing to 3.4 min.", "The learned potential PET-MAD, relaxation, and quasi-harmonic phonons in supercells (16-atom unit cell): 3.3 min on 4 vCPUs (AMD EPYC)."]}}